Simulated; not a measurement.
{"formula": "Ag2PdO2", "space_group": "Immm", "property": "an insulator's optical gap, which is its quasiparticle gap less the exciton's binding", "method": {"name": "G₀W₀ with the Wannier–Mott model, starting from the crystal as relaxed in r²SCAN", "program": "dft", "as_run": ["Optical gap by G₀W₀, with the Wannier–Mott model in place of the Bethe–Salpeter equation, in the DFT code, from r²SCAN's states on its structure from r²SCAN. Spin–orbit coupling, phonons and the ions' screening are left out."], "by_quantity": ["optical gap: G₀W₀ and the Wannier–Mott model, for the lowest exciton, which may be dark or indirect; estimated for the indirect exciton, with the direct one at 1.61 eV, and with the binding by the Wannier–Mott model"], "in_general": "The lowest singlet exciton's binding energy is taken off G₀W₀'s gap from r²SCAN, which copper can make 1 eV too low. Spin–orbit coupling, phonons and the ions' screening are left out. The result missed 45 measured optical gaps above 3 eV by 0.4 eV on average, against HSE06's 0.8. It was 0.3 eV too high in d⁰ and f⁰ oxides under 5 eV, probably partly because our basis is incomplete, and averaged 0.3 too low above 5 eV. The DFT code calculates the quasiparticle levels and solves the equation. Our own scripts extrapolate both in k-points and basis, subtract the binding from the gap, and use the Wannier–Mott formula for an exciton that is too wide.", "caveats": ["No parameter was fitted to measurement, but r²SCAN is G₀W₀'s usual start here because it came nearest to measured gaps in tests, which may have included this crystal."]}, "notes": ["Optical gap by G₀W₀, with the Wannier–Mott model in place of the Bethe–Salpeter equation, in the DFT code, from r²SCAN's states on its structure from r²SCAN. Spin–orbit coupling, phonons and the ions' screening are left out."], "caution": "Some of these results are doubtful; see the notes after them.", "structure": {"cell": {"a": 3.01, "b": 4.554, "c": 9.938}, "sites": [["Ag", "4i", 0, 0, 0.3576], ["Pd", "2a", 0, 0, 0], ["O", "4j", 0.5, 0, 0.1392]], "relaxed_in": "r²SCAN", "starting_structure": "a measured one from the Crystallography Open Database"}, "values": {"optical_gap_by_G₀W₀_and_the_Wannier–Mott_model_in_eV": "0.81 (estimated for the indirect exciton, with the direct one at 1.61 eV, and with the binding by the Wannier–Mott model)", "energy_of_the_lowest_direct_exciton_by_G₀W₀_and_the_Wannier–Mott_model_in_eV": 1.61, "excess_of_the_least_direct_gap_over_the_band_gap_by_G₀W₀_before_the_exciton_in_eV": 0.8, "binding_energy_of_the_exciton_that_the_optical_gap_counts_in_eV": "0.09 (by the Wannier–Mott model)", "band_gap_by_G₀W₀_before_the_exciton_in_eV": 0.9, "is_found_to_have_a_dark_or_weak_lowest_exciton_with_no_bright_line_within_0.4_eV_(counted_as_no_if_its_brightness_isn't_calculated)": false}, "notes_on_the_results": {"notes": ["Band gap by G₀W₀: 0.90 eV, indirect, from the zone-boundary point k = (0.5, 0.5, 0.5) to Γ. The least direct gap is 1.70 eV, at Γ. Here k is in the reciprocal axes of the conventional cell.", "The exciton is too wide for the equation's k-meshes, so its binding there isn't settled. The Wannier–Mott model stands in, with r²SCAN's masses and an electronic permittivity of 9.85 by perturbation theory. It gives a binding energy of 0.09 eV. The exciton's brightness isn't calculated.", "Optical gap: 0.81 eV, with a numerical error of about 0.08 eV. That is an estimate of the indirect exciton's energy. Only the direct exciton is calculated, which lies at 1.61 eV, and the indirect one is taken to be bound as strongly. Light makes an indirect exciton only with a phonon, so absorption begins weakly.", "In r²SCAN the edge states lie only 0.26 eV apart, which screens too strongly, so one step of GW from it is unreliable."], "on_the_method": {"caveats": ["The exciton is too wide for the equation's k-meshes, so its binding there isn't settled. The Wannier–Mott model stands in, with r²SCAN's masses and an electronic permittivity of 9.85 by perturbation theory. It gives a binding energy of 0.09 eV.", "Optical gap: 0.81 eV, with a numerical error of about 0.08 eV. That is an estimate of the indirect exciton's energy."], "uncertainty_of_the_calculation": {"optical gap": "0.08 eV"}}}, "run_times": {"this_calculation": ["G₀W₀@r²SCAN quasiparticle energies with their ground state, 5 runs (5 atoms): from 5 s (9 k-points, 189 bands, 100 eV screening cutoff) to 4.2 min (9 k-points, 1,271 bands, 400 eV screening cutoff) on 4 vCPUs (AMD EPYC), summing to 8.8 min.", "G₀W₀@r²SCAN quasiparticle energies with their ground state (5 atoms, 243 k-points, 189 bands, 100 eV screening cutoff): 3.8 min on 16 vCPUs (AMD EPYC).", "r²SCAN single point with band energies, 3 runs (5 atoms): from 5 s (320 k-points, bands at 69 k-points) to 6 s (512 k-points, bands at 53 k-points) on 4 vCPUs (AMD EPYC), summing to 16 s.", "r²SCAN DFPT permittivity and Born charges with their ground state (5 atoms, 648 k-points, 2,592-point k-mesh for the field's response in a reduced basis, 7,920-point k-mesh for the sum of the electric susceptibility): 3.6 min on 16 vCPUs (AMD EPYC).", "BSE@r²SCAN singlet and triplet excitons with their ground state and RPA screening, 4 runs (5 atoms, 4 valence and 2 conduction bands, 55 empty bands in the screening, 50 eV screening cutoff): from 9 s (72 k-points) to 3.1 min (576 k-points) on 16 vCPUs (AMD EPYC), summing to 4.7 min.", "Together these used 3.8 vCPU-hours."]}}